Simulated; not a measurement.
{"formula": "ErMoO4F", "space_group": "P2_1/c", "property": "lattice thermal conductivity", "of": {"temperature_K": 600}, "method": {"name": "the phonons' Boltzmann equation with three-phonon, four-phonon and isotope scattering, and wave-like tunnelling between branches, on forces from r²SCAN", "program": "Our DFT code, phono3py 4.13 and FourPhonon 1.3, with our own scripts for the force constants", "known_error": "In our test of r²SCAN near 300 K on 7 crystals with such strongly damped phonons, it was typically a factor of 1.4 from the measured value, and mostly too low."}, "notes": ["The crystal is taken as perfectly ordered, and any mixing of its elements on one kind of site, as in a solid solution, would usually lower the conductivity, and greatly if their masses differ widely.", "The conductivity is a mean over directions, for the perfect lattice as it is at 0 K, whether or not that survives to this temperature.", "The force constants were fitted to the forces in 70 randomly displaced supercells, with Born charges found by perturbation theory in our DFT code with r²SCAN.", "The strongest bonds set the cubic forces' share, which says little of a loosely held atom.", "The carriers' medians are weighted by the heat that each mode carries, and that of the free path needn't be the product of the other two. These medians follow whichever modes still carry the heat, so more scattering can raise them.", "Branches are counted from the lowest at each wavevector.", "The phonons' mesh has 189 wavevectors, and a listed mode's share of the heat is that of all its equivalent wavevectors together. The modes nearest Γ also stand for the longer waves that the mesh misses, so their shares, and those of the lowest frequencies, depend on the mesh. The four-phonon rates are sampled at random, so the lifetime and share of a mode that is scattered mostly that way can be far off.", "Tunnelling between branches is in the conductivity, and is left out of the shares of the heat and of the medians.", "The 4f levels of Er, which scatter phonons and hold heat in a real crystal, are left out.", "Wavevectors q are in the reciprocal axes of the conventional cell.", "Our tests of these vibrations against measurement had no crystal with a partly filled 4f shell in the core.", "The remaining notes are on the crystal's structure and ground state.", "Er is calculated as trivalent, with its 4f electrons held in the core, so their moment and levels are left out. Its PAW file is pslibrary's, regenerated with an added f projector that was set by agreement with VASP.", "The gap in r²SCAN is usually too narrow, but the 4f levels that are left out, above all Pr's and Tb's, can really lie inside a wide gap, and make the real one narrower still."], "caution": "Some of these results are doubtful; see the notes after them.", "structure": {"cell": {"a": 5.161, "b": 12.183, "c": 6.587, "beta": 113.22}, "sites": [["Er", "4e", 0.1388, 0.0506, 0.3006], ["Mo", "4e", 0.4221, 0.1437, 0.871], ["O", "4e", 0.1905, 0.0651, 0.9625], ["O", "4e", 0.2602, 0.6536, 0.4039], ["O", "4e", 0.3081, 0.2219, 0.2945], ["O", "4e", 0.4976, 0.069, 0.6628], ["F", "4e", 0.0427, 0.5984, 0.9623]], "relaxed_in": "r²SCAN", "starting_structure": "a calculated one from the Materials Project"}, "values": {"conductivity_W_per_m_K": 1.6, "conductivity_by_axis_W_per_m_K": {"a": 1.6, "b": 1.4, "c": 1.7}, "isotopically_pure_conductivity_W_per_m_K": 1.6, "conductivity_in_100_nm_grains_W_per_m_K": 1.4, "conductivity_by_axis_within_one_100_nm_grain_W_per_m_K": {"a": 1.4, "b": 1.3, "c": 1.5}, "frequency_below_which_heat_is_carried_in_100_nm_grains_cm-1": {"50%": 56, "90%": 770}, "percent_of_heat_by_the_lowest_three_branches_in_100_nm_grains": 52, "lattice_thermal_diffusivity_mm2_per_s": 0.56, "isochoric_heat_capacity_MJ_per_m3_K": 2.79, "heat_carriers": {"median_free_path_nm": 9.9, "median_speed_km_per_s": 2.4, "median_lifetime_ps": 3.8, "percent_of_heat_capacity_that_carries_half_the_heat": 0.63}, "frequency_below_which_heat_is_carried_cm-1": {"50%": 48, "90%": 761}, "percent_of_heat_by_frequency_cm-1": {"0 to 100": 74, "100 to 200": 7, "200 to 300": 3, "300 to 400": 2, "400 to 500": 1, "500 to 600": 0, "600 to 700": 0, "700 to 800": 5, "800 to 900": 4, "over 900": 3}, "percent_of_heat_by_branch": {"1": 22, "2": 22, "3": 13, "4": 7, "5": 8, "6": 1, "7 to 84": 27}, "modes_that_carry_the_most_heat": [{"branch": 1, "at": "q = (0, 1/3, 0)", "equivalent_wavevectors": 2, "frequency_cm-1": 21, "speed_km_per_s": 2.3, "lifetime_ps": 29, "percent_of_heat": 3.8}, {"branch": 3, "at": "q = (1/9, 0, 0)", "equivalent_wavevectors": 2, "frequency_cm-1": 39, "speed_km_per_s": 4.8, "lifetime_ps": 6.8, "percent_of_heat": 2.8}, {"branch": 3, "at": "q = (0, 0, 1/7)", "equivalent_wavevectors": 2, "frequency_cm-1": 40, "speed_km_per_s": 5.0, "lifetime_ps": 5.9, "percent_of_heat": 2.6}, {"branch": 1, "at": "q = (1/9, 0, −1/7)", "equivalent_wavevectors": 2, "frequency_cm-1": 23, "speed_km_per_s": 2.6, "lifetime_ps": 20, "percent_of_heat": 2.5}, {"branch": 5, "at": "q = (0, 1/3, 1/7)", "equivalent_wavevectors": 4, "frequency_cm-1": 56, "speed_km_per_s": 4.0, "lifetime_ps": 4.1, "percent_of_heat": 2.4}, {"branch": 3, "at": "q = (1/9, 0, −1/7)", "equivalent_wavevectors": 2, "frequency_cm-1": 45, "speed_km_per_s": 4.8, "lifetime_ps": 5.3, "percent_of_heat": 2.3}, {"branch": 2, "at": "q = (0, 1/3, 0)", "equivalent_wavevectors": 2, "frequency_cm-1": 25, "speed_km_per_s": 2.6, "lifetime_ps": 12, "percent_of_heat": 2.1}, {"branch": 1, "at": "q = (0, 0, 1/7)", "equivalent_wavevectors": 2, "frequency_cm-1": 20, "speed_km_per_s": 2.6, "lifetime_ps": 18, "percent_of_heat": 2.1}], "heat_capacity_weighted_anharmonic_linewidth_percent_of_frequency": 6.2, "cubic_forces_at_classical_thermal_displacements_percent_of_harmonic": 20, "four_phonon_percent_of_heat_carrying_phonons_scattering": 26, "tunnelling_percent_of_conductivity": 33}, "ground_state": {"method": "r²SCAN", "program": "our DFT code", "energy_above_hull_meV_per_atom": 0, "magnetic_order_without_4f_moments": "none"}, "notes_on_the_results": {"notes": ["The conductivity would be 28% higher without four-phonon scattering, and unchanged in the relaxation-time approximation.", "Our own correction for the longest sound waves, which phono3py's mesh samples poorly, gives 12% of the conductivity.", "The grains' walls are taken to scatter every phonon. The conductivity in grains includes 0.51 W/(m K) of tunnelling, which was calculated again with the walls' scattering added to the modes' widths. The values by axis within one grain include tunnelling.", "Tunnelling isn't calculated again for the mean values without four-phonon scattering and with one isotope of each element, but is held at 0.51 W/(m K).", "By the fitted force constants, the lowest optical mode at Γ is 49 cm⁻¹, with 55% of its kinetic energy on Er, 25% on Mo and 14% on O; and the lowest mode of the waves that double the cell, at q = (0, 1/2, 0), is 31 cm⁻¹, moving the atoms mostly along c, with 50% of its kinetic energy on Er, 27% on Mo and 17% on O. Under 40 cm⁻¹ the fit can be off by tens of cm⁻¹, and can hide a weak instability. A mode can be low because its atoms are heavy, so these shares needn't show which atom is held most loosely.", "At 600 K its phonons are strongly damped. Heat then also shifts their frequencies, which is left out, and can change the value by a third or more.", "A separate calculation of its harmonic spectrum, by frozen waves, found no imaginary mode at its own wavevectors."]}, "run_times": {"this_property": ["Drawing of randomly displaced supercells: 2 s on 4 vCPUs (Intel Xeon).", "Our DFT code, r²SCAN single point, 72 runs: from 9 s (140 atoms, 1 k-point) to 45 s (140 atoms, 6 k-points) on 16 vCPUs (AMD EPYC), summing to 19 min.", "Our DFT code, r²SCAN single point, 2 runs (84 atoms, 2 k-points): 18 to 20 s each on 4 vCPUs (AMD EPYC).", "Our DFT code, r²SCAN DFPT permittivity and Born charges with their ground state (28 atoms, 24 k-points): 2.5 min on 16 vCPUs (AMD EPYC).", "phono3py and FourPhonon, phonon Boltzmann transport with three-phonon scattering and randomly sampled four-phonon processes, after a fit of force constants to given forces (28 atoms, 189 three-phonon q-points): 9.9 min on 16 vCPUs (AMD EPYC).", "Together these used 8.3 vCPU-hours."]}}